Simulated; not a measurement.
{"what": "Modifying a surface, as before an etch: added S, on bare HfN(100)", "coverage": "1 S atom in the cell, which is 1.2 per nm², or 1/8 for each (1×1) cell of the unreconstructed face", "series": "The coverage changes, through 1, 2, 4, 6, 8, 12 and 16 in the cell.", "method": "Plane-wave PAW DFT in our DFT code, with a smooth cutoff centred on 570 eV, a shifted 4×4 mesh, a dipole correction, and Gaussian smearing of 0.2 eV, extrapolated to zero. Slabs and gases were relaxed in r²SCAN+rVV10. RPBE and rev-vdW-DF2 are single points on the r²SCAN+rVV10 structures and lattice, and of those only rev-vdW-DF2 has dispersion. The cell keeps the untreated lattice, so a modified layer can be strained. Energies have no zero-point, thermal or spin–orbit terms, and none is a barrier. Each slab's energy had a search for lower electronic states, spin-polarised ones included. Each gas is the lowest of a few shapes, in each functional's own lowest spin, which needn't be the measured ground state.", "starting_surface": "Hf₃₂N₃₂, over 81.5 Å². The slab was cut from the bulk crystal, with 4 atomic layers. The lowest 2 are held at the bulk's places.", "search": "Basin hopping with short anneals, on the learned potentials PET-MAD-XS and PET-MAD-S (1.6), which have no spin, tried 5,842 structures, with the added atoms on the surface, in its bonds and beneath it. The lowest structures on like materials and with other added elements were also tried here, first on a learned potential. The surface's own atoms could move, but none was added or lost. A structure didn't count if a molecule had come off, if two like added atoms had bonded, if one lay among the held atoms, or if it stood over 6 Å above the starting top. DFT calculated 2 of them and relaxed 2, with PET-MAD-S choosing the optimiser's steps. DFT ranked them without spin, apart from the few that had a search for lower states. The lowest in this cell needn't be the real surface's form, nor one that it can reach.", "known_errors": "This surface's values haven't been checked against measurements. On elemental metals, r²SCAN+rVV10 overbound 14 measured adatoms by a mean 12% of their bonds (0.41 eV), and RPBE erred by 5%. Against nine measured enthalpies of reactions among main-group gases, the bare electronic energies were off by a mean 2% (0.16 eV) in r²SCAN+rVV10, 8% in RPBE, 5% in rev-vdW-DF2 and 2% in HSE06. Against four of tungsten's fluorides, which also lack spin–orbit coupling, r²SCAN+rVV10 overbound by a mean 7% (0.9 eV). Removal energies haven't been checked against measurements, and aren't etch rates. They can jump by several eV between coverages, with how well the hole heals. Of about 1,600 whose remaining atoms another calculation also reached, a fifth were over 10% lower with the rest in its lowest known form. RPBE's removal energies can be far below the others'. In one test each on Si, TiN and HfO₂, relaxing the slabs in RPBE at its own volume raised them by 1, 5 and 19% (up to 0.65 eV), which closed under a fifth of that difference. A second search, twice as hard and from another seed, ended over 0.05 eV a cell above or below the first in 3 of 78 plain overlayers, and in 33 of 76 rebuilt layers. Those 33 differed by a median 3% of the mean reaction energy (0.04 eV), and four by over 10%. On the same structures and one k-point, VASP differed from our DFT code by a mean 0.7% in both 173 reaction energies (0.01 eV) and 100 removal energies (0.03 eV).", "lowest_structure_in_r²SCAN+rVV10": "The added atoms lie on the surface, and break none of its back bonds.", "reaction_energies_eV (negative is downhill)": [{"reaction": "1/2 S₂(g) → S(surface)", "mean_from_the_starting_surface": {"r²SCAN+rVV10": -3.07, "RPBE": -2.39, "rev-vdW-DF2": -2.65}, "methods_on_its_sign": "they agree"}, {"reaction": "S(g) → S(surface)", "mean_from_the_starting_surface": {"r²SCAN+rVV10": -5.49, "RPBE": -4.73, "rev-vdW-DF2": -5.12}, "methods_on_its_sign": "they agree"}, {"reaction": "H₂S(g) → S(surface) + H₂(g)", "mean_from_the_starting_surface": {"r²SCAN+rVV10": -2.25, "RPBE": -1.62, "rev-vdW-DF2": -1.89}, "methods_on_its_sign": "they agree"}], "taking_off_an_atom": {"about": "The energy to take one atom of the surface into the gas, alone or with ligands from within 5 Å. PET-MAD-S ranked up to 12 unlike atoms that have enough within that reach, mostly with only their own and the nearest others, and DFT relaxed what the easiest of those left behind. That had no further search, so each value is an upper bound on its reaction's energy in this cell. A lone atom was taken from a modified site. Bonds and moves are net changes, since a like atom can drop into the hole. Only these products were tried.", "from_this_surface": [{"leaves_as": "Hf(g)", "its_unpaired_electrons_in_r²SCAN+rVV10": 2, "energy_eV": {"r²SCAN+rVV10": 8.89, "RPBE": 7.63, "rev-vdW-DF2": 8.93}, "methods_on_the_sign": "they agree", "bonds_cut": {"Hf–N": 5, "Hf–S": 1}, "atoms_tried": 1, "largest_move_of_the_rest_Å": 1.81}], "from_the_starting_surface": [{"leaves_as": "Hf(g)", "its_unpaired_electrons_in_r²SCAN+rVV10": 2, "energy_eV": {"r²SCAN+rVV10": 8.68, "RPBE": 7.59, "rev-vdW-DF2": 8.72}, "methods_on_the_sign": "they agree", "bonds_cut": {"Hf–N": 5}, "atoms_tried": 1, "largest_move_of_the_rest_Å": 0.16}]}, "the_modified_layer": {"about": "All in r²SCAN+rVV10, as means over each group. For the surface's own atoms, two numbers are the values before and after the modification. Bonds are judged by distance. A back bond joins two of the starting surface's atoms, other than H and terminal groups, and counts as broken once it's 25% longer or another atom has gone into it. ICOHP (more negative for a stronger covalent bond, and not a bond energy) and the bond order ICOBI come from our DFT code's own, still provisional projection, and compare only between bonds of the same elements. Bader's charges are left out where their basins are in doubt. Löwdin's depend on the projection, and show only trends.", "added_atoms": [{"atoms": "1 S, bonded to 2 Hf", "height_over_those_Å": 2.04, "Bader_charge_e": -1.19, "Löwdin_charge_e": -0.59, "S–Hf": {"length_Å": 2.551, "ICOHP_eV": -4.31, "ICOBI": 0.84}}], "lowest_and_highest_added_atom_over_the_starting_top_Å": [2.14, 2.14], "mean_distance_to_the_nearest_like_added_atom_Å": {"S": 9.03}, "the_surface's_atoms": [{"atoms": "2 Hf, bonded to 1 S of the added atoms", "rise_Å": 0.26, "Bader_charge_e": [2.04, 2.21], "change_of_Löwdin_charge_e": 0.11, "back_bonds_an_atom": {"before": 5.0, "kept": 5.0}, "kept_back_bonds": {"to": "N", "length_Å": [2.238, 2.3], "ICOHP_eV": [-4.08, -3.48], "ICOBI": [0.585, 0.489]}}], "broken_back_bonds_in_the_cell": 0}, "levels_eV": {"work_function_before_and_after": {"r²SCAN+rVV10": [2.45, 3.66], "RPBE": [2.22, 3.49], "rev-vdW-DF2": [2.84, 3.96]}, "its_change": {"r²SCAN+rVV10": 1.21, "RPBE": 1.27, "rev-vdW-DF2": 1.13}}, "other_structures": {"others_that_r²SCAN+rVV10_relaxed_to_within_0.01_to_0.2_eV_a_cell": 1, "some_with_other_sites_or_bonds (which needn't be the next lowest)": [{"r²SCAN+rVV10_energy_above_this_one_eV_a_cell": 0.14, "added_atoms": "1 S bonded to 1 Hf. Broken bonds of the surface's own: 0."}]}, "structure": {"about": "Relaxed in r²SCAN+rVV10, in Cartesian Å, and without its 32 deepest atoms.", "cell": [[9.03, 0.0, 0.0], [0.0, 9.03, 0.0], [0.0, 0.0, 26.0]], "added": ["S 3.39 7.90 10.99"], "others": ["Hf 4.47 8.98 8.95", "Hf 2.30 6.82 8.95", "N 9.02 2.26 8.84", "N 6.78 4.51 8.84", "N 2.28 4.54 8.83", "N 4.50 2.23 8.83", "N 0.03 6.79 8.83", "N 6.74 9.01 8.83", "Hf 0.01 4.52 8.69", "Hf 6.77 2.25 8.69", "Hf 9.02 0.01 8.68", "Hf 4.53 4.50 8.68", "Hf 6.78 6.76 8.68", "Hf 2.24 2.27 8.68", "N 4.60 6.69 8.62", "N 2.18 0.08 8.62", "N 2.27 6.78 6.64", "N 4.51 9.02 6.64", "N 9.02 0.00 6.56", "N 4.52 4.51 6.56", "N 6.78 6.77 6.56", "N 2.26 2.26 6.56", "N 6.76 2.25 6.55", "N 0.01 4.52 6.55", "Hf 9.02 2.27 6.51", "Hf 6.78 4.51 6.51", "Hf 0.03 6.77 6.51", "Hf 6.74 9.03 6.51", "Hf 2.26 4.54 6.51", "Hf 4.51 2.23 6.51", "Hf 4.50 6.79 6.48", "Hf 2.28 9.01 6.48"]}, "run_times": ["r²SCAN+rVV10 relaxation of the starting surface in our DFT code, with other functionals' single points (64 atoms): 7,246 s on 16 vCPUs (Intel Xeon).", "r²SCAN+rVV10 relaxations of a gas in our DFT code, with other functionals' single points, 5 runs (1 to 3 atoms): 29 to 1,340 s each on 8 vCPUs (AMD EPYC, Intel Xeon).", "relaxations with the treatment undone, on the learned potential PET-MAD-S (1.6): 20 s on 32 vCPUs (AMD EPYC 9755).", "r²SCAN+rVV10 relaxations of the surfaces that products leave behind, in our DFT code, with other functionals' single points, 2 runs (63 to 64 atoms): 1,274 to 2,288 s each on 32 vCPUs (AMD EPYC, Intel Xeon Platinum 8488C).", "basin hopping on the learned potentials PET-MAD-XS and PET-MAD-S (1.6), 2 runs (65 atoms): 492 to 626 s each on 16 vCPUs (AMD EPYC, Intel Xeon).", "r²SCAN+rVV10 relaxations of a coverage's candidates in our DFT code, with other functionals' single points (65 atoms): 3,698 s on 32 vCPUs (AMD EPYC 9755).", "relaxations with a learned potential, and not DFT (65 atoms): 1 s on one shared H100."]}